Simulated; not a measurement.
{"formula": "C4H4N2OS", "space_group": "P2_1/c", "property": "band gap", "method": {"name": "HSE06, without phonons or spin–orbit coupling, but for the values that name the coupling", "program": "dft", "known_error": ""}, "notes": ["Coordinates of k are in the reciprocal axes of the conventional cell."], "caution": "The crystal's structure or ground state is in some doubt; see the notes after the results.", "structure": {"cell": {"a": 4.47, "b": 12.323, "c": 9.186, "beta": 88.85}, "sites": [["C", "4e", 0.0645, 0.1589, 0.467], ["C", "4e", 0.0813, 0.6753, 0.6453], ["C", "4e", 0.2755, 0.7268, 0.7342], ["C", "4e", 0.3007, 0.6587, 0.2263], ["H", "4e", 0.046, 0.5884, 0.6475], ["H", "4e", 0.1644, 0.5267, 0.1039], ["H", "4e", 0.2328, 0.1907, 0.0174], ["H", "4e", 0.4087, 0.6815, 0.8102], ["O", "4e", 0.2175, 0.1089, 0.5546], ["N", "4e", 0.0865, 0.2311, 0.9503], ["N", "4e", 0.1392, 0.6093, 0.1198], ["S", "4e", 0.5027, 0.5808, 0.3381]], "relaxed_in": "r²SCAN+rVV10", "starting_structure": "a measured one from the Crystallography Open Database"}, "values": {"band_gap_eV": 3.24, "gap_type": "direct", "valence_top_at": "zone-boundary point k = (0.5, 0, 0)", "conduction_bottom_at": "zone-boundary point k = (0.5, 0, 0)", "least_direct_gap_eV": 3.24, "band_gap_with_spin_orbit_eV": 3.24}, "ground_state": {"method": "r²SCAN+rVV10", "program": "dft", "energy_above_hull_meV_per_atom": 133, "band_gap_eV": 2.55, "magnetic_order": "none"}, "notes_on_the_results": {"notes": ["Spin–orbit coupling doesn't change the gap in r²SCAN on this structure, and so is taken not to change HSE06's.", "The remaining notes are on the crystal's structure and ground state.", "Its cell's c ends 7% shorter than in the measured structure from which it began. The calculation leaves out thermal and zero-point expansion."]}, "run_times": {"this_property": ["HSE06 single point with band energies (48 atoms, 20 k-points, bands at 6 k-points): 60 s on 32 vCPUs (Intel Xeon).", "r²SCAN single point (48 atoms, 20 k-points): 24 s on 4 vCPUs (Intel Xeon).", "r²SCAN single point (48 atoms, 72 k-points): 35 s on 16 vCPUs (Intel Xeon).", "r²SCAN single point with band energies, 3 runs (48 atoms, 20 k-points): from 15 s (bands at 17 k-points) to 27 s (bands at 71 k-points) on 16 vCPUs (Intel Xeon), summing to 60 s.", "r²SCAN+SOC single point with band energies (48 atoms, 20 k-points, with a search for the band edges over many further k-points): 35 s on 16 vCPUs (Intel Xeon).", "Together these used 68 vCPU-minutes.", "Of these, the runs added for a study of the band edges with spin–orbit coupling (methods run: r²SCAN, r²SCAN+SOC) used 36 vCPU-minutes.", "A calculation may also rest on runs that weren't added for it."]}}